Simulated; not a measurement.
{"formula": "Mg3VRh4", "space_group": "P4/mmm", "property": "electric field gradients and quadrupole couplings", "method": {"name": "r²SCAN", "program": "dft", "known_error": "In our tests on 74 crystals, none a known magnet or with a U, 83 quadrupole couplings lay typically 10% from the measured ones, but small ones can be far off, and in four salts with nearly degenerate d orbitals Fe's Mössbauer splittings were mostly 1.6 to 3 times too large."}, "notes": ["The gradients are for atoms at rest. Vzz is the tensor's principal value of largest size. A coupling is the size of eQVzz/h, for the isotope's tabulated quadrupole moment Q (Stone, IAEA, INDC(NDS)-0833, 2021). A site's number counts its element's sites in the structure's order.", "The gradients are those of the magnetic state, whose order, uneven filling of the orbitals or slight distortion can give a site a gradient or an asymmetry that the structure's symmetry forbids. Where it makes a site's atoms differ, the largest is given. An NQR line leaves out the hyperfine field of that order, which would split it.", "The remaining notes are on the crystal's structure and ground state.", "r²SCAN can give a metal moments that are too large, or that the real one lacks, and can choose the wrong order."], "caution": "The crystal's structure or ground state is in some doubt; see the notes after the results.", "values": {"sites": {"Mg1": {"Vzz_1e21_V_per_m2": -0.05, "asymmetry": 0.0, "isotope": "25Mg", "quadrupole_coupling_size_MHz": 0.234, "highest_NQR_line_MHz": 0.07}, "Mg2": {"Vzz_1e21_V_per_m2": 0.04, "asymmetry": 0.0, "isotope": "25Mg", "quadrupole_coupling_size_MHz": 0.202, "highest_NQR_line_MHz": 0.061}, "V": {"Vzz_1e21_V_per_m2": 1.15, "asymmetry": 0.0, "Vzz_axis": "along c", "isotope": "51V", "quadrupole_coupling_size_MHz": 1.45, "highest_NQR_line_MHz": 0.31}, "Rh1": {"Vzz_1e21_V_per_m2": 2.56, "asymmetry": 0.0}, "Rh2": {"Vzz_1e21_V_per_m2": -5.49, "asymmetry": 0.0}}}, "structure": {"cell": {"a": 3.052, "c": 12.381}, "sites": [["Mg", "1a", 0, 0, 0], ["Mg", "2g", 0, 0, 0.2477], ["V", "1b", 0, 0, 0.5], ["Rh", "2h", 0.5, 0.5, 0.126], ["Rh", "2h", 0.5, 0.5, 0.3854]], "relaxed_in": "r²SCAN", "starting_structure": "a calculated one from the Alexandria database"}, "ground_state": {"method": "r²SCAN", "program": "dft", "energy_above_hull_meV_per_atom": 40, "magnetic_order": "antiferromagnetic", "kind_of_order_is_decided_in_this_method": false}, "notes_on_the_results": {"notes": ["By Löwdin's projections, V's d orbitals hold 3.76 electrons, and dxy + dx²−y² − (dxz + dyz)/2 − dz² is +0.06, with z along the axis of Vzz. These counts move charge from anions to cations, so they compare only between sites with like neighbours, and to about 0.03 electron. A positive imbalance makes Vzz more positive, but uneven p orbitals, which aren't counted, often outweigh it.", "At Mg1, Mg2, Rh1 and Rh2, a coarser mesh of k-points may change the gradient by up to a quarter, or by 0.04 × 10²¹ V/m² where it is small.", "The remaining notes are on the crystal's structure and ground state.", "Another structure of this formula, one built by analogy with a form of ThMg₃Rh₄, in space group R-3m, lies 36 meV per atom below the crystal.", "The magnetic order is undecided, since the lowest states are too close to rank with confidence."]}, "run_times": {"this_property": ["r²SCAN single point with electric field gradients, 2 runs (16 atoms, spin-polarised): 28 s (392 k-points) and 42 s (900 k-points) on 16 vCPUs (AMD EPYC).", "r²SCAN single point (16 atoms, 392 k-points, spin-polarised): 34 s on 16 vCPUs (AMD EPYC).", "Together these used 28 vCPU-minutes."]}}